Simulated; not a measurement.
{"material": "amorphous SiO₂/largely crystalline HfO₂ with an oxide layer of 75% Ta and 25% Pm", "family": "dipole layers between amorphous silica and largely crystalline hafnia", "design": {"dopant": "Pm", "codopant": "Ta", "share": 75}, "added_cations_1e14_per_cm2": {"Pm": 1.81, "Ta": 5.44}, "method": "Learned potentials made this structure. NEP89 quenched the two films, and PET-MAD relaxed them, and then, with every mass set to 25 u, melted the middle of the stack at 5000 K, held it at 3200 K for 4.5 ps, cooled it to 1400 K in 9 ps and then to 100 K, and relaxed it. r²SCAN in our DFT code at 500 eV (PAW, Γ point, dipole correction) then relaxed it for up to 12 steps, towards 0.12 eV/Å. Atoms tagged 0 stayed where the potentials put them, and those tagged 2 moved as one body. The undoped stacks' and crystalline oxides' values were calculated beforehand in our DFT code, with the same PAW files. A threshold shift is the vacuum step of a blank, which is the same stack with a layer of HfO₂, less this stack's. The learned potential is poor for open 4f shells, so it melted La in place of Pm, and only the DFT relaxation tells the two apart. There Pm is trivalent, with its 4f electrons held in the core, so their levels are left out of the gap.", "check_against_measurements": "This method missed its check: for six elements, differences between mean shifts were 0.32 V off, where 0.25 was allowed and predicting no change gives 0.44. That supports a large change's direction, and not its size. The other quantities are unchecked. No measured shift was compared for Pm.", "limits": "There is no silicon channel, gate metal or fixed charge, and the layer was put at the interface by hand. The potentials have no explicit long-range electrostatics. PET-MAD's energies favour large dipoles more than r²SCAN's do, so it probably exaggerates differences between layers. The slab's free faces can set its gap. The melt's height is fixed by an assumed volume for each oxide, which the added thickness mostly repeats.", "note": "This is one small glass. Its step scatters from glass to glass by 0.6 to 1.2 V, depending on the layer, so only the mean of many is a prediction. A state's shares are as our DFT code divides it among the atoms, and another division would give other shares.", "caution": "Some of these results are doubtful; see the notes after them.", "zero_of_the_shifts": "The blank only adds HfO₂ to HfO₂, which should shift nothing, yet its vacuum step lies 0.26 ± 0.05 V from that of the stack with no layer, for an unknown cause. So the zero of these shifts is unsure by about that much, and those from the blank were mostly more negative than the measured ones. This layer's mean shift is negative from the blank and positive from the stack with no layer, so the calculation doesn't show which way it moves a threshold.", "threshold_shift_of_all_cells_V": {"mean": -0.23, "standard_error": 0.068, "cells": 128, "mean_from_the_stack_with_no_layer": 0.035}, "r2SCAN": {"vacuum_step_hafnia_less_silica_eV": -0.076, "slab_gap_eV": 3.124, "highest_filled_state_shares": {"O": 0.95, "Si": 0.0, "Hf": 0.04, "Ta": 0.0, "Pm": 0.0}, "lowest_empty_state_shares": {"O": 0.36, "Si": 0.03, "Hf": 0.0, "Ta": 0.6, "Pm": 0.0}, "threshold_shift_V": -0.892, "largest_force_left_eV_per_angstrom": 0.571, "dopants": {"Pm": {"effective_coordination_number": 5.41, "oxygen_bond_angstrom": 2.349, "share_of_its_oxygens_on_Si": 0.17, "share_of_its_oxygens_on_Hf": 0.92}, "Ta": {"effective_coordination_number": 4.26, "oxygen_bond_angstrom": 1.885, "share_of_its_oxygens_on_Si": 0.38, "share_of_its_oxygens_on_Hf": 0.58}}, "Si_O_Si_bridges": 42, "oxygens_on_one_Si": 12, "O_O_bonds": 0}, "structure_from_the_learned_potentials": {"cell_angstrom": [10.5, 10.5, 30.0], "elements": "O O O Si O O Si O O Si Si Si O O Si Si O Si O Si O Si Si Si O O Si O Si O O O Si Si O O Si O O Si O O Si O O O O O O O O O O Si O Si Si O O Si O O O O O O O O Si O O O O Hf Hf O O O O O O O O Hf Hf O O Hf O O O Hf O O O O Hf Hf O O O O Hf O Hf O O O Hf O Hf Hf O O O O O Hf Hf Hf O O O Hf Hf O O Hf O Hf O O O Hf O Hf O O O O Hf O Hf O Ta O Ta Ta Pm O O O Ta O Ta O O O O O Pm Ta O O O O O O O O", "tags": "01101111001111000100001000001101110101111011110100001100111001111000101021211221222121121211111111222211122221221211122112212211122222112112221111111111111111111111111111", "positions_angstrom": [[9.99, 1.163, 5.498], [3.714, 0.285, 13.689], [4.867, 8.711, 12.383], [6.334, 0.602, 7.288], [10.071, 8.307, 9.559], [0.842, 6.328, 13.292], [9.424, 2.418, 13.584], [1.762, 10.036, 11.88], [8.33, 4.993, 7.99], [7.31, 4.896, 9.254], [0.284, 1.498, 9.265], [3.731, 7.545, 9.402], [7.95, 9.372, 10.692], [0.878, 2.697, 10.182], [10.016, 8.405, 7.878], [2.273, 7.023, 7.108], [2.165, 5.665, 6.21], [7.306, 6.092, 11.243], [5.89, 4.426, 8.574], [10.462, 2.546, 6.287], [2.137, 4.033, 8.279], [7.879, 7.685, 6.064], [6.675, 1.767, 12.211], [8.198, 4.75, 6.373], [9.816, 9.944, 7.377], [5.176, 10.099, 6.736], [4.969, 8.501, 6.958], [7.59, 0.715, 6.269], [3.878, 2.244, 11.375], [6.905, 6.439, 9.71], [8.616, 7.689, 7.502], [7.153, 1.497, 10.712], [9.564, 8.678, 13.978], [9.18, 8.342, 10.956], [2.608, 6.528, 8.633], [7.653, 4.482, 10.811], [9.007, 10.452, 6.052], [5.273, 2.596, 12.106], [0.942, 10.008, 17.301], [7.902, 0.302, 9.942], [3.566, 3.27, 10.195], [3.49, 7.952, 6.513], [4.69, 7.105, 12.217], [8.679, 6.881, 11.486], [9.417, 0.844, 9.787], [2.609, 2.427, 12.453], [8.546, 9.016, 5.301], [6.298, 0.358, 12.886], [6.987, 0.029, 8.652], [0.841, 7.789, 7.157], [8.214, 6.169, 5.53], [1.482, 3.083, 5.926], [4.23, 6.76, 10.705], [5.083, 9.925, 13.424], [6.249, 7.796, 6.22], [5.566, 3.624, 7.175], [2.056, 3.789, 9.865], [6.153, 6.348, 12.361], [1.471, 0.382, 9.311], [2.477, 4.132, 6.694], [10.492, 2.224, 7.87], [0.008, 1.414, 12.858], [3.754, 0.736, 10.749], [2.878, 8.829, 9.862], [7.872, 2.379, 13.096], [5.664, 2.043, 7.488], [4.088, 3.887, 6.547], [4.992, 8.235, 8.546], [2.476, 10.252, 10.416], [6.736, 4.058, 6.126], [1.748, 4.852, 11.064], [9.41, 3.754, 5.943], [3.725, 0.403, 22.686], [9.356, 0.23, 20.698], [2.313, 5.66, 23.17], [2.545, 7.623, 18.718], [2.452, 9.036, 21.013], [8.934, 2.161, 24.65], [8.935, 9.157, 24.651], [5.056, 7.071, 18.783], [1.198, 0.41, 22.885], [6.449, 3.911, 22.886], [0.876, 9.161, 24.697], [6.504, 5.75, 19.398], [10.229, 0.409, 24.277], [10.014, 3.87, 13.081], [7.317, 8.702, 16.878], [2.314, 9.16, 23.171], [4.705, 9.08, 17.451], [8.934, 5.661, 24.652], [0.253, 2.161, 17.643], [1.835, 2.147, 19.079], [0.665, 0.689, 19.959], [8.98, 10.066, 14.602], [7.712, 5.765, 21.001], [8.635, 0.481, 17.184], [3.73, 7.351, 20.513], [7.285, 10.391, 15.693], [8.977, 7.404, 22.693], [3.684, 9.158, 24.644], [8.977, 0.405, 22.694], [0.875, 2.161, 24.698], [1.472, 9.392, 19.204], [5.018, 8.993, 20.581], [3.838, 7.247, 17.018], [6.45, 0.412, 22.885], [3.724, 3.907, 22.687], [1.196, 3.91, 22.882], [4.977, 7.41, 24.272], [2.351, 5.813, 21.007], [7.565, 9.161, 23.178], [2.312, 2.161, 23.17], [7.909, 9.272, 21.092], [6.123, 2.16, 24.699], [0.491, 3.459, 20.051], [1.049, 4.912, 17.713], [2.829, 2.084, 20.978], [4.976, 0.409, 24.271], [10.229, 3.909, 24.276], [2.491, 4.267, 16.536], [8.28, 1.699, 20.228], [1.199, 7.409, 22.884], [6.45, 7.411, 22.887], [4.343, 3.753, 20.658], [4.977, 3.91, 24.271], [6.124, 5.66, 24.699], [0.594, 8.606, 14.528], [6.106, 8.977, 18.86], [5.534, 6.916, 15.644], [7.564, 2.161, 23.177], [3.682, 2.158, 24.641], [3.684, 5.661, 24.642], [0.877, 5.659, 24.697], [10.229, 7.409, 24.276], [10.118, 8.937, 19.826], [8.891, 7.45, 20.6], [3.726, 7.406, 22.686], [4.999, 5.706, 20.849], [2.934, 3.955, 19.228], [8.974, 3.908, 22.694], [7.564, 5.661, 23.179], [6.124, 9.162, 24.698], [4.32, 0.504, 20.623], [3.049, 0.377, 18.967], [1.219, 4.608, 12.919], [5.394, 2.107, 20.99], [1.8, 0.864, 13.246], [1.154, 5.072, 19.588], [3.795, 0.395, 16.408], [9.806, 8.84, 12.371], [7.55, 7.568, 19.158], [3.515, 6.694, 13.251], [7.281, 7.022, 16.027], [4.052, 5.253, 17.013], [2.124, 7.468, 14.434], [5.693, 9.487, 14.834], [2.08, 4.084, 14.484], [5.855, 0.428, 19.07], [2.099, 6.413, 15.899], [10.287, 6.266, 19.889], [7.134, 2.202, 18.376], [10.368, 0.865, 16.473], [9.519, 2.181, 15.157], [8.578, 7.476, 14.584], [7.469, 5.713, 17.296], [1.436, 0.834, 15.064], [5.83, 3.921, 19.14], [3.19, 8.632, 15.408], [6.102, 1.308, 16.293], [2.821, 2.388, 17.139]]}, "structure_after_r2SCAN": {"cell_angstrom": [10.5, 10.5, 30.0], "elements": "O O O Si O O Si O O Si Si Si O O Si Si O Si O Si O Si Si Si O O Si O Si O O O Si Si O O Si O O Si O O Si O O O O O O O O O O Si O Si Si O O Si O O O O O O O O Si O O O O Hf Hf O O O O O O O O Hf Hf O O Hf O O O Hf O O O O Hf Hf O O O O Hf O Hf O O O Hf O Hf Hf O O O O O Hf Hf Hf O O O Hf Hf O O Hf O Hf O O O Hf O Hf O O O O Hf O Hf O Ta O Ta Ta Pm O O O Ta O Ta O O O O O Pm Ta O O O O O O O O", "tags": "01101111001111000100001000001101110101111011110100001100111001111000101021211221222121121211111111222211122221221211122112212211122222112112221111111111111111111111111111", "positions_angstrom": [[9.99, 1.163, 5.498], [3.892, 0.356, 13.748], [5.151, 8.814, 12.502], [6.334, 0.602, 7.288], [10.127, 8.29, 9.515], [1.035, 6.383, 13.495], [9.551, 2.35, 13.633], [1.968, 10.076, 11.895], [8.33, 4.993, 7.99], [7.31, 4.896, 9.254], [0.314, 1.567, 9.293], [3.719, 7.593, 9.409], [8.043, 9.393, 10.7], [0.821, 2.819, 10.192], [10.016, 8.405, 7.878], [2.273, 7.023, 7.108], [2.165, 5.665, 6.21], [7.357, 6.118, 11.221], [5.89, 4.426, 8.574], [10.462, 2.546, 6.287], [2.137, 4.033, 8.279], [7.879, 7.685, 6.064], [6.812, 1.905, 12.123], [8.198, 4.75, 6.373], [9.816, 9.944, 7.377], [5.176, 10.099, 6.736], [4.969, 8.501, 6.958], [7.59, 0.715, 6.269], [3.987, 2.274, 11.325], [6.914, 6.445, 9.694], [8.616, 7.689, 7.502], [7.235, 1.568, 10.619], [9.822, 8.686, 13.828], [9.274, 8.343, 10.917], [2.608, 6.528, 8.633], [7.693, 4.503, 10.801], [9.007, 10.452, 6.052], [5.393, 2.718, 12.001], [1.408, 10.126, 17.353], [7.951, 0.308, 9.92], [3.573, 3.283, 10.156], [3.49, 7.952, 6.513], [4.832, 7.25, 12.256], [8.731, 6.898, 11.44], [9.476, 0.828, 9.767], [2.735, 2.403, 12.424], [8.546, 9.016, 5.301], [6.427, 0.525, 12.812], [6.987, 0.029, 8.652], [0.841, 7.789, 7.157], [8.214, 6.169, 5.53], [1.482, 3.083, 5.926], [4.255, 6.946, 10.769], [5.322, 10.078, 13.505], [6.249, 7.796, 6.22], [5.566, 3.624, 7.175], [2.066, 3.843, 9.891], [6.224, 6.38, 12.342], [1.556, 0.526, 9.365], [2.477, 4.132, 6.694], [10.492, 2.224, 7.87], [0.156, 1.394, 12.88], [3.911, 0.767, 10.684], [2.861, 8.909, 9.745], [8.067, 2.504, 12.951], [5.664, 2.043, 7.488], [4.088, 3.887, 6.547], [4.992, 8.235, 8.546], [2.581, 10.325, 10.408], [6.736, 4.058, 6.126], [1.825, 4.892, 11.128], [9.41, 3.754, 5.943], [4.436, 0.493, 22.655], [9.963, 0.333, 20.676], [3.023, 5.749, 23.14], [3.095, 7.666, 18.731], [3.134, 9.181, 20.977], [9.644, 2.251, 24.619], [9.646, 9.247, 24.62], [5.629, 7.119, 18.682], [1.908, 0.5, 22.854], [7.159, 4.001, 22.855], [1.586, 9.25, 24.666], [7.139, 5.863, 19.327], [10.94, 0.499, 24.247], [10.264, 3.835, 13.457], [7.753, 8.854, 16.746], [3.024, 9.249, 23.14], [5.132, 9.158, 17.449], [9.645, 5.751, 24.622], [0.662, 2.31, 17.711], [2.401, 2.261, 19.076], [1.281, 0.787, 19.966], [8.966, 9.962, 14.269], [8.369, 5.857, 20.934], [9.058, 0.492, 17.326], [4.387, 7.424, 20.476], [7.76, 10.715, 15.701], [9.687, 7.494, 22.662], [4.394, 9.247, 24.613], [9.688, 0.495, 22.663], [1.586, 2.25, 24.667], [2.084, 9.466, 19.227], [5.655, 9.035, 20.515], [4.305, 7.335, 16.959], [7.16, 0.502, 22.854], [4.435, 3.997, 22.656], [1.907, 3.999, 22.852], [5.688, 7.499, 24.241], [3.042, 5.865, 20.987], [8.276, 9.251, 23.147], [3.022, 2.251, 23.139], [8.563, 9.364, 21.079], [6.834, 2.25, 24.668], [1.138, 3.584, 20.103], [1.583, 4.941, 17.721], [3.471, 2.173, 20.938], [5.687, 0.499, 24.24], [10.94, 3.999, 24.246], [2.964, 4.347, 16.471], [8.871, 1.828, 20.328], [1.909, 7.499, 22.853], [7.161, 7.501, 22.856], [4.956, 3.867, 20.596], [5.688, 3.999, 24.24], [6.834, 5.749, 24.668], [0.853, 8.878, 14.429], [6.664, 9.001, 18.719], [5.942, 7.117, 15.532], [8.274, 2.251, 23.146], [4.393, 2.248, 24.61], [4.394, 5.751, 24.611], [1.587, 5.748, 24.666], [10.94, 7.499, 24.246], [10.751, 9.029, 19.813], [9.504, 7.549, 20.567], [4.437, 7.495, 22.655], [5.665, 5.81, 20.798], [3.554, 4.045, 19.169], [9.685, 3.998, 22.663], [8.275, 5.75, 23.148], [6.834, 9.252, 24.668], [4.906, 0.54, 20.558], [3.628, 0.484, 18.9], [1.395, 4.683, 13.03], [6.021, 2.191, 20.745], [1.968, 0.879, 13.299], [1.793, 5.182, 19.586], [4.35, 0.506, 16.457], [10.105, 8.756, 12.222], [8.169, 7.686, 19.1], [3.673, 6.866, 13.304], [7.709, 7.169, 15.907], [4.528, 5.346, 16.864], [2.366, 7.643, 14.521], [6.001, 9.846, 14.936], [2.492, 4.188, 14.426], [6.393, 0.41, 19.033], [2.444, 6.536, 15.944], [10.958, 6.398, 19.904], [7.532, 2.215, 18.596], [10.798, 0.948, 16.633], [9.34, 1.834, 15.175], [9.025, 7.386, 14.463], [7.928, 5.899, 17.197], [1.603, 1.123, 15.106], [6.417, 4.07, 19.032], [3.487, 8.784, 15.457], [6.492, 1.515, 16.45], [3.249, 2.466, 17.085]]}, "notes_on_the_results": {"known_limit": "Where our DFT code holds a lanthanide's 4f shell in the core, it uses pslibrary's PAW files with an added f projector. That projector was set by agreement with VASP, so a repeat in VASP isn't wholly independent. "}, "run_times": ["melt and quench of 2 cells with the learned potential PET-MAD, 64 runs (170 atoms): 2,063 to 6,745 s each on 4 vCPUs (AMD EPYC, Intel Xeon).", "r²SCAN relaxation in our DFT code, 128 runs (170 atoms): 132 to 729 s each on 16 vCPUs (AMD EPYC, Intel Xeon).", "HSE06 single point in our DFT code, 4 runs (170 atoms): 686 to 1,830 s each on 16 vCPUs (AMD EPYC, Intel Xeon)."]}